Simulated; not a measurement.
{"formula": "CsYO2", "space_group": "P6_3/mmc", "property": "Bader charges", "method": {"name": "r²SCAN, with Bader's analysis of the density", "program": "our DFT code", "known_error": "In our tests on over 100 crystals, our DFT code's and VASP's mean charges of an element differed by 0.01 e in the median, and by about 0.3 e at most, in perchlorates, where our DFT code's match a calculation with all the electrons."}, "notes": ["A Bader charge is not an oxidation state: in a salt it's usually smaller, and in an alloy it also counts how the atoms share the space.", "Our own script averages the atoms' charges, and gives any maximum of the density on a bond between two like atoms of a non-metal or metalloid to those atoms.", "The remaining notes are on the crystal's structure and ground state.", "The gap in r²SCAN is typically 20 to 30% too narrow, by our tests."], "structure": {"cell": {"a": 3.534, "c": 13.655}, "sites": [["Cs", "2c", "1/3", "2/3", 0.25], ["Y", "2a", 0, 0, 0], ["O", "4f", "1/3", "2/3", 0.5823]], "relaxed_in": "r²SCAN", "starting_structure": "a calculated one from the Materials Project"}, "values": {"mean_charges_e": {"Cs": 0.78, "Y": 2.18, "O": -1.48}, "mean_basin_volumes_Å3": {"Cs": 28.4, "Y": 13.1, "O": 16.2}}, "ground_state": {"method": "r²SCAN", "program": "our DFT code", "energy_above_hull_meV_per_atom": 0, "magnetic_order": "none"}, "run_times": {"this_property": ["Our DFT code, r²SCAN single point with Bader charges (8 atoms, 363 k-points): 8 s on 4 vCPUs (Intel Xeon)."]}}